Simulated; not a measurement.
{"formula": "Bi3TiNbO9", "space_group": "I4mm", "property": "refractive index and optical absorption", "method": {"name": "r²SCAN by independent particles, moved to HSE06's gap, without excitons, local fields, phonons or spin–orbit coupling", "program": "dft", "known_error": "In our tests on 54 crystals with direct gaps over 1.2 eV, it missed the refractive index measured below the gap by 3% on average, while Abbe numbers were about a quarter too high, and absorption near the edge was often only half the measured."}, "notes": ["If p, d or f levels of Bi form a band edge, spin–orbit coupling mixes them, which can brighten a weak or forbidden transition, though not one that parity forbids.", "The onsets share the error of HSE06's gap. In our tests on 25 oxides of early transition metals to which it gave 2 to 4 eV, HSE06 missed the measured gap, mostly an edge of absorption, by 0.4 eV on average, and was usually too wide.", "Coordinates of k are in the reciprocal axes of the conventional cell.", "The remaining notes are on the crystal's structure and ground state.", "With spin–orbit coupling a gap in r²SCAN is usually too narrow, so it needn't be nearer the real one than the gap without."], "caution": "Some of these results are doubtful; see the notes after them.", "values": {"refractive_index_at_long_wavelengths": 2.43, "electronic_permittivity": 5.92, "refractive_index_at_589_nm": 2.53, "refractive_index_at_589_nm_by_polarisation": {"across c": 2.56, "along c": 2.45}, "birefringence_at_long_wavelengths": 0.091, "birefringence_at_589_nm": 0.107, "abbe_number": 21, "onset_of_direct_absorption_at_1_per_μm_eV": 4.35, "onset_above_band_gap_eV": 1.36, "onset_of_direct_absorption_at_10_per_μm_eV": 4.5, "direct_absorption_at_589_nm_per_μm": 0, "efficiency_of_an_ideal_solar_cell_0.5_μm_thick_by_direct_absorption_percent": 0.0}, "structure": {"cell": {"a": 3.836, "c": 24.955}, "sites": [["Bi", "2a", 0, 0, 0], ["Bi", "2a", 0, 0, 0.1874], ["Bi", "2a", 0, 0, 0.3995], ["Ti", "2a", 0, 0, 0.6097], ["Nb", "2a", 0, 0, 0.7863], ["O", "2a", 0, 0, 0.5388], ["O", "2a", 0, 0, 0.6994], ["O", "2a", 0, 0, 0.862], ["O", "4b", 0, 0.5, 0.1251], ["O", "4b", 0, 0.5, 0.2762], ["O", "4b", 0, 0.5, 0.4501]], "relaxed_in": "r²SCAN", "starting_structure": "a calculated one from the Materials Project"}, "ground_state": {"method": "r²SCAN", "program": "dft", "energy_above_hull_meV_per_atom": 56, "magnetic_order": "none"}, "notes_on_the_results": {"notes": ["Every transition is moved up by 0.98 eV, which makes the least direct gap 3.72 eV, as in HSE06. The band gap in HSE06 is 2.99 eV, and without phonons nothing is absorbed between the two.", "The transition across r²SCAN's least direct gap, at the zone-boundary point k = (0, 0, 1), is forbidden or nearly so: its Kane energy 2|p|²/m is under 0.01 eV. The first transition at that point whose mean Kane energy is 1 eV or more lies 0.66 eV higher.", "Direct absorption that is under 1 per μm, but can still matter in a thick piece, begins at the least direct gap of 3.72 eV.", "The polarisations' onsets lie close together: their spread, from where one reaches 1 per μm to where all do, is 0.03 eV.", "Up to 11 eV, the mean ε₂, smoothed by 0.1 eV, has peaks of 12 at 6.7 eV and 8.8 at 8.2 eV.", "Sunlight (AM1.5G) offers 1.9 mA/cm² above the band gap of 2.99 eV, of which a film 500 nm thick on a mirror, with no reflection at its front, absorbs 0.0 by direct transitions. With only the radiative loss of a perfect absorber with that gap, a film's efficiency would be 0.0%. With so indirect a gap a real film also absorbs with a phonon's help, as silicon does, and could be far more efficient.", "Spin–orbit coupling, which is left out, narrows the least direct gap by 0.33 eV, and may move the onsets by as much. A solar cell's efficiency could be far from this one.", "The remaining notes are on the crystal's structure and ground state.", "The crystal lies 56 meV per atom above another structure of this formula, one from the Materials Project in space group P2_1.", "Without spin–orbit coupling, a wide gap in r²SCAN of an oxide of Bi is typically within about 10% of the measured edge of absorption."]}, "run_times": {"this_property": ["HSE06 single point with band energies (14 atoms, 49 k-points, bands at 4 k-points): 20 s on 16 vCPUs (AMD EPYC).", "r²SCAN single point with independent-particle optics (14 atoms, 100 k-points, 50-point k-mesh for the optics, 113 bands, k·p interpolation between the k-points): 71 s on 4 vCPUs (AMD EPYC).", "r²SCAN single point with independent-particle optics (14 atoms, 100 k-points, 1 k-point for the optics, 32 empty bands): 21 s on 4 vCPUs (AMD EPYC).", "Together these used 11 vCPU-minutes."]}}